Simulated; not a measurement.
{"formula": "NaGaCl4", "space_group": "P2_12_12_1", "property": "a calculation that gave no result", "of": {"calculation": "a search for hops corrected by DFT", "settings": {"ion": "Cl", "by": "interstitial", "directions": 1}}, "method": {"name": "a search for hops corrected by DFT, for the crystal as relaxed in r²SCAN+rVV10", "program": "UPET 0.3.1, and the DFT code"}, "notes": ["The remaining notes are on the crystal's structure and ground state.", "The gap of a halide in r²SCAN+rVV10 is typically 25 to 35% too narrow, by our tests."], "structure": {"cell": {"a": 6.125, "b": 9.675, "c": 10.06}, "sites": [["Na", "4a", 0.0594, 0.0373, 0.3684], ["Ga", "4a", 0.0339, 0.7369, 0.7128], ["Cl", "4a", 0.1371, 0.5586, 0.5966], ["Cl", "4a", 0.1722, 0.7293, 0.913], ["Cl", "4a", 0.1751, 0.9246, 0.6245], ["Cl", "4a", 0.1769, 0.7568, 0.2844]], "relaxed_in": "r²SCAN+rVV10", "starting_structure": "a calculated one from the Materials Project"}, "ground_state": {"method": "r²SCAN+rVV10", "program": "dft", "energy_above_hull_meV_per_atom": 0, "magnetic_order": "none"}, "notes_on_the_results": {"notes": ["No barrier is given for interstitial Cl, since DFT didn't settle the saddle in 10 steps from the learned potential's structure. The search ran in the learned potential PET-OMat, in a supercell of 48 atoms that repeats every 11.5 Å, with the crystal's lattice held. The interstitial is made by adding Cl⁻, against a uniform background charge. As the potential relaxes it in this supercell, without DFT, the interstitial can rest in several forms. Form A is a pair of Cl atoms 3.03 Å apart that share one Cl2 site. Form B, which is as low, is spread out, with 3 Cl atoms off their sites in place of 2, whose sites span 3.68 Å. Form C, which is 0.02 eV higher, is a pair of Cl atoms 3.03 Å apart that share one Cl2 site (1 atom of Na has moved 2.1 Å). Form D, which is 0.02 eV higher, is spread out, with 3 Cl atoms off their sites in place of 2, whose sites span 3.59 Å. Form E, which is 0.02 eV higher, is a pair of Cl atoms 2.80 Å apart that share one Cl4 site. Form F, which is 0.05 eV higher, is spread out, with 3 Cl atoms off their sites in place of 2, whose sites span 3.69 Å. Form G, which is 0.06 eV higher, is spread out, with 3 Cl atoms off their sites in place of 2, whose sites span 3.64 Å. In r²SCAN+rVV10, form B is the lowest, and form A is as low, form F is 0.06 eV higher, form C is 0.06 eV higher, form E is 0.12 eV higher, form D is 0.13 eV higher and form G is 0.27 eV higher. Energies are counted from the interstitial's lowest form, and the potential's values, in the same supercell, are in brackets. Those values, all of the potential's other figures below and the lengths of the hops come from structures that the potential relaxed and DFT didn't. The interstitial's hops calculated in r²SCAN+rVV10 are one from form B to form D, in which 3 atoms move together, by 1.74, 0.92 and 0.76 Å, with its saddle at 0.36 eV (0.12); one from form B to form E, in which 2 atoms move together, by 1.72 and 0.92 Å, at 0.37 eV (0.12); one from form F to form G, in which 3 atoms move, but not in step, by 1.00, 0.96 and 0.88 Å, at 0.42 eV (0.15); one from form D to form G, in which 4 atoms move together, by 1.68, 1.58, 1.10 and 1.07 Å, at 0.49 eV (0.11); one from form F to form E, in which 2 atoms move together, by 1.00 and 0.81 Å, at 0.86 eV (0.07). DFT's steps broke off before they had settled the saddle at 0.86 eV, the saddle at 0.42 eV and the saddle at 0.49 eV, so each of those energies is only the last step's, and is no result. The potential's own energies, on structures that it relaxed and DFT didn't, give 0.15 eV in this supercell. DFT has no energy for the saddle that limits the path, so none of its figures counts as a value. Within one search, any second potential only recalculates the energies, with no atom moved, and its figures aren't given here."]}, "run_times": {"this_calculation": ["The learned potential PET-MAD, relaxations and nudged elastic bands for an interstitial's hops, then single points of the smaller cell in PET-OMat (49 atoms, at least 23 paths, minima and saddles relaxed again with 289 atoms): 31 min on 16 vCPUs (Intel Xeon).", "The learned potential PET-OMat, relaxations and nudged elastic bands for an interstitial's hops, then single points of the smaller cell in PET-MAD (49 atoms, at least 42 paths, minima and saddles relaxed again with 289 atoms): 57 min on 16 vCPUs (AMD EPYC).", "The learned potential PET-OMat, finite-difference Hessian to precondition DFT's steps, 12 runs (49 atoms): 15 to 19 s each on 4 vCPUs, summing to 3.3 min.", "r²SCAN+rVV10 single point, 76 runs (49 atoms, 1 k-point, charged cell): 19 to 32 s each on 4 vCPUs (Intel Xeon), summing to 35 min.", "Together these used 26 vCPU-hours."]}}